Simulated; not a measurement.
{"formula": "Ba2ScTiS6", "space_group": "R-3m", "property": "orbital make-up of the electronic states", "method": {"name": "r²SCAN, with Löwdin's projections of the states", "program": "our DFT code", "known_error": "In our tests on 61 crystals, our DFT code and VASP agreed within 0.05 eV on a centre and 1 point on a share nine times in ten, but another choice of orbitals often changes a share by 10 to 60% of itself, and typically moves a centre by 0.1 eV, or by 0.3 for an early metal's d and 0.7 for a metal's p."}, "notes": ["Our DFT code projects the states on free atoms' orbitals, made orthogonal by Löwdin's method, and our own script averages over energy, so counts and shares are approximate.", "A shell's centre is the mean energy of the middle 80% of its filled states, over all its element's atoms, and its marks are the means around their 10% and 90% points. Its count includes its share of the bonds, so a formally empty shell has one too.", "Energies are from the Fermi level, and states are counted down to −17 eV. A shell may have gaps between its marks, so its centre is a mean and needn't be a level. Weight in a distant band can pull a mark far out, and the centre too.", "Densities of states are of both spins, and are converged to about 5%, except beside narrow peaks and in dips. Those at the Fermi level are averaged over about 0.1 eV, so beside a steep edge they take in its tail.", "The rest of the states lies in shells that aren't named, such as most elements' outer s, or in no orbital, as between the atoms. Most metals' empty p shells aren't projected on, so their neighbours' counts and shares take in part of that weight.", "The empty d shell of Ba is projected on for the shares, and not for the counts.", "The d shells of Ba and Sc are wide enough to take in part of the neighbours' states, so their weight in the filled states and at the Fermi level can be too high.", "These states are calculated without spin–orbit coupling, which would split Ba 5p."], "structure": {"cell": {"a": 6.873, "c": 35.15}, "sites": [["Ba", "6c", 0, 0, 0.124], ["Ba", "6c", 0, 0, 0.2895], ["Sc", "3a", 0, 0, 0], ["Sc", "3b", 0, 0, 0.5], ["Ti", "6c", 0, 0, 0.4131], ["S", "18h", 0.1641, 0.8359, 0.6248], ["S", "18h", 0.1661, 0.8339, 0.4551]], "relaxed_in": "r²SCAN", "starting_structure": "a calculated one from the Alexandria database"}, "values": {"filled_shells": {"Ba 5p": {"electrons_per_atom": 6.0, "centre_eV": -12.46, "lower_mark_eV": -13.0, "upper_mark_eV": -11.6}, "Sc 3d": {"electrons_per_atom": 1.8, "centre_eV": null, "lower_mark_eV": null, "upper_mark_eV": -0.9}, "Ti 3d": {"electrons_per_atom": 2.6, "centre_eV": null, "lower_mark_eV": null, "upper_mark_eV": -1.2}, "S 3p": {"electrons_per_atom": 4.9, "centre_eV": -2.03, "lower_mark_eV": -3.6, "upper_mark_eV": -0.4}}, "states_at_the_fermi_level_per_eV_per_atom": 0.52, "mean_states_per_eV_per_atom_in_ranges_from_the_fermi_level": {"−1.5 to 0 eV": 0.82, "−0.3 to 0 eV": 0.8, "0 to 0.3 eV": 0.33, "0 to 1.5 eV": 0.12}, "shares_at_the_fermi_level_percent": {"S 3p": 93, "Ba 5d": 3, "Sc 3d": 1, "Ti 3d": 1, "the rest": 2}, "states_at_the_fermi_level_per_eV_per_atom_of_its_element": {"Ba 5d": 0.081, "Sc 3d": 0.06, "Ti 3d": 0.057, "S 3p": 0.81}}, "ground_state": {"method": "r²SCAN", "program": "our DFT code", "energy_above_hull_meV_per_atom": 104, "magnetic_order": "none"}, "notes_on_the_results": {"notes": ["Part of Sc 3d lies far down, among the s bands, which pull its lower mark down to −9.8 eV, and can pull its centre too, which comes out at −2.92 eV, so neither is given as a value.", "Part of Ti 3d lies far down, among the s bands, which pull its lower mark down to −7.4 eV, and can pull its centre too, which comes out at −2.77 eV, so neither is given as a value.", "Within 1.5 eV of the Fermi level the density of states, per eV and atom and averaged over about 0.1 eV, is highest (1.04) at −0.35 eV. It stays above half of that from −1.73 to +0.03 eV, which reaches beyond those 1.5 eV. Unaveraged, it is under 0.002, as in a gap or a very light band, from about +0.38 to +1.03 eV."]}, "run_times": {"this_property": ["Our DFT code, r²SCAN single point with density of states, 2 runs (20 atoms, 6×6×6 k-mesh, 11×11×11 k-mesh for the density of states): 60 to 91 s each on 16 vCPUs (Intel Xeon).", "Of these, the runs added for the analysis of the shells (methods run: r²SCAN) used 24 vCPU-minutes.", "Of these, the runs added for the analysis of the Fermi level (methods run: r²SCAN) used 16 vCPU-minutes.", "A calculation may also rest on runs that weren't added for it."]}}